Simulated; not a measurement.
{"formula": "SrPdGe2", "space_group": "R-3m", "property": "plasma frequency and Fermi velocity", "method": {"name": "r²SCAN", "program": "The DFT code and BoltzTraP2 26.3.1", "known_error": "In our tests on 28 metals, its plasma frequencies missed the measured ones by 13% in the median and were mostly too high, most of all in the magnets Fe and FeSn, at 1.7 and 2.6 times the measured."}, "notes": ["BoltzTraP2 interpolated the bands from 264 irreducible k-points. The sums over the Fermi surface are at 300 K, without spin–orbit coupling. The plasma frequency is Drude's, unscreened. All electrons are taken to have one mean free path λ, which isn't calculated. Correlations that make electrons heavier are left out."], "caution": "The crystal's structure or ground state is in some doubt; see the notes after the results.", "structure": {"cell": {"a": 4.26, "c": 16.8}, "sites": [["Sr", "3a", 0, 0, 0], ["Pd", "3b", 0, 0, 0.5], ["Ge", "6c", 0, 0, 0.212]], "relaxed_in": "r²SCAN", "starting_structure": "a calculated one from the Alexandria database"}, "values": {"plasma_frequency_eV": 4.47, "rms_fermi_velocity_1e5_m_per_s": 7.94, "resistivity_times_mean_free_path_1e-16_ohm_m2": 20.1, "lowest_plasma_frequency_eV": 3.31, "highest_plasma_frequency_eV": 4.94, "resistivity_times_mean_free_path_along_best_axis_1e-16_ohm_m2": 16.7, "resistivity_times_mean_free_path_along_worst_axis_1e-16_ohm_m2": 33.7}, "ground_state": {"method": "r²SCAN", "program": "dft", "energy_above_hull_meV_per_atom": 33, "magnetic_order": "none"}, "notes_on_the_results": {"notes": ["The plasma frequency is 4.94 eV in the ab plane and 3.31 along c, with a root mean square of 4.47. On their own k-mesh, these sums have 0.27 states per eV and atom at the Fermi level.", "The resistivity times λ is 16.7 × 10⁻¹⁶ Ω m² in the ab plane and 33.7 along c, with a harmonic mean of 20.1.", "The remaining notes are on the crystal's structure and ground state.", "Another structure of this formula, one built by analogy with a form of SrNiGe₂, in space group Cmcm, lies 14 meV per atom below the crystal."]}, "run_times": {"this_property": ["r²SCAN single point with band energies, 3 runs (4 atoms, 675 k-points): from 12 s (bands at 111 k-points) to 24 s (bands at 320 k-points) on 4 vCPUs (Intel Xeon), summing to 57 s.", "BoltzTraP2, band interpolation and Boltzmann transport, 2 runs (4 atoms, 4 bands): 10 s (264 irreducible k-points) and 11 s (111 irreducible k-points) on 4 vCPUs (AMD EPYC).", "Together these used 5.2 vCPU-minutes."]}}